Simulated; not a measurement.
{"material": "amorphous Mg₀.₉Ge₀.₁O₁.₁ on InGaAs₂", "family": "amorphous insulators on silicon, germanium and other cubic channels", "design": {"channel": "InGaAs2", "host": "Mg", "guest": "Ge", "share": 0.1, "nitrogen": 0}, "what": "one cell of amorphous Mg₀.₉Ge₀.₁O₁.₁", "formula": "Mg55Ge6O67", "method": "Quenched from the melt with the learned potential PET-MAD, which also gave the vibrations, and relaxed with its cell in r²SCAN (our DFT code). The gap with vibrations is from one snapshot, so its difference from the gap at rest is noisy. A gap is at Γ. It passes over one filled level for every 20 anions, and up to as many empty ones that are spread over fewer than ten atoms. The optical permittivity is from r²SCAN in VASP.", "check_against_measurements": {"summary": "This method failed its check, against internal photoemission from one group on 12 channels and photoemission from seven groups on silicon. Between channels, a change in the insulator's conduction edge over the channel's valence edge was 0.68 eV off (root mean square), where 0.5 was allowed and predicting no change gives 0.70. A change of insulator was 0.69 eV off for electrons, against 0.64, and 0.87 for holes, against 0.92. Without silica, both were about twice as far off as predicting no change. Against internal photoemission, the conduction edges of insulators other than silica lay 0.5 eV too low on silicon, on average, and 0.5 eV too high on germanium. Barriers for holes were 0.7 eV too high on average, and Al₂O₃'s and HfO₂'s on silicon 0.9 to 2.3 eV too high. Nine of the alloy channels weren't compared, SiGe among them. The channel's gap, which the barrier for electrons subtracts, is unchecked, as are the density, the permittivity and the bonds.", "properties": {}}, "caveats": ["By our own rule, a cell is partly crystallised if its cations' strongest Bragg peak is over half a perfect crystal's. Glassy ones have 0.15 to 0.4 of it, and some lie between.", "The hybrid's gaps of these glasses can miss those of real films by about 2 eV either way. Silica's is 9.9 eV against a measured 8.9 (Afanas'ev and Stesmans, 2000)."], "quench_ps": 14.1, "partly_crystallised": false, "density_g_cm3": 3.11, "optical_permittivity_zz": 2.888, "gap_ev": {"r2scan": 3.214, "hse06": 4.193, "dielectric_dependent_pbe0": 5.839, "dielectric_dependent_pbe0_with_vibrations": 5.522}, "cations": {"Ge": {"anions_around": 4.167, "median_bond_angstrom": 1.767}, "Mg": {"anions_around": 4.509, "median_bond_angstrom": 2.022}}, "largest_force_left_ev_angstrom": 0.041, "structure_from_learned_potential": {"lattice_angstrom": [[11.502, 0.0, 0.0], [0.0, 11.502, 0.0], [0.0, 0.0, 11.502]], "sites_fractional": [["Mg", 0.2827, 0.3926, 0.3352], ["Mg", 0.475, 0.7753, 0.9571], ["Mg", 0.6587, 0.5065, 0.8906], ["O", 0.7549, 0.9128, 0.8764], ["O", 0.2273, 0.8852, 0.4297], ["O", 0.6587, 0.3414, 0.4457], ["Ge", 0.1093, 0.8096, 0.6714], ["O", 0.7713, 0.6459, 0.8785], ["O", 0.1729, 0.6429, 0.1667], ["O", 0.2179, 0.9149, 0.7045], ["Mg", 0.1764, 0.4532, 0.0032], ["Mg", 0.6539, 0.7201, 0.2854], ["O", 0.0081, 0.8348, 0.5591], ["O", 0.9014, 0.0166, 0.7041], ["Mg", 0.2072, 0.7053, 0.4439], ["Mg", 0.9984, 0.7071, 0.2269], ["Mg", 0.011, 0.1445, 0.6586], ["O", 0.2047, 0.1928, 0.084], ["Mg", 0.2138, 0.8828, 0.8781], ["O", 0.9232, 0.2979, 0.6783], ["Mg", 0.0579, 0.5021, 0.387], ["Mg", 0.9222, 0.6898, 0.4767], ["O", 0.7527, 0.9682, 0.1592], ["Mg", 0.6662, 0.281, 0.9946], ["O", 0.7364, 0.1764, 0.6092], ["O", 0.1945, 0.8573, 0.0549], ["O", 0.3154, 0.752, 0.8951], ["O", 0.51, 0.2574, 0.6201], ["Mg", 0.5129, 0.3903, 0.3614], ["O", 0.6553, 0.7152, 0.1105], ["O", 0.7993, 0.9513, 0.4496], ["Mg", 0.8378, 0.5815, 0.7295], ["O", 0.5039, 0.2051, 0.9944], ["Mg", 0.756, 0.8496, 0.0359], ["O", 0.8613, 0.5194, 0.1671], ["Mg", 0.8327, 0.8914, 0.296], ["O", 0.5128, 0.608, 0.9075], ["O", 0.3707, 0.7047, 0.3811], ["O", 0.7369, 0.4618, 0.6511], ["O", 0.803, 0.7153, 0.6231], ["O", 0.509, 0.927, 0.028], ["Mg", 0.0336, 0.8976, 0.0985], ["Mg", 0.0659, 0.9349, 0.4141], ["O", 0.4134, 0.4719, 0.2418], ["Mg", 0.5159, 0.2281, 0.7923], ["Mg", 0.742, 0.0567, 0.7458], ["Mg", 0.1684, 0.5713, 0.7786], ["Mg", 0.5729, 0.9427, 0.1866], ["O", 0.2201, 0.5215, 0.4239], ["Ge", 0.2427, 0.7056, 0.0377], ["Ge", 0.5189, 0.9266, 0.6895], ["Mg", 0.019, 0.2092, 0.3727], ["O", 0.7862, 0.2434, 0.1159], ["O", 0.8166, 0.3923, 0.9], ["Mg", 0.4617, 0.1482, 0.3037], ["Mg", 0.6262, 0.9436, 0.4683], ["O", 0.8945, 0.5106, 0.4553], ["O", 0.5871, 0.1045, 0.4231], ["Ge", 0.0952, 0.263, 0.1623], ["O", 0.3414, 0.2553, 0.812], ["O", 0.5471, 0.6238, 0.6232], ["Mg", 0.5684, 0.0541, 0.9356], ["Mg", 0.8706, 0.3834, 0.0678], ["O", 0.3331, 0.5272, 0.7423], ["O", 0.0545, 0.671, 0.3791], ["O", 0.824, 0.7207, 0.3226], ["Mg", 0.3516, 0.2571, 0.5436], ["Mg", 0.338, 0.2277, 0.9828], ["O", 0.5755, 0.8568, 0.3335], ["Mg", 0.7943, 0.628, 0.0597], ["Mg", 0.6985, 0.7755, 0.7796], ["O", 0.6679, 0.9313, 0.6472], ["O", 0.118, 0.3378, 0.2977], ["O", 0.525, 0.8092, 0.7858], ["Mg", 0.3416, 0.9704, 0.0811], ["Mg", 0.2877, 0.972, 0.5553], ["O", 0.6807, 0.1727, 0.8502], ["Mg", 0.2885, 0.4976, 0.5775], ["O", 0.1416, 0.4002, 0.8393], ["Mg", 0.6973, 0.599, 0.5475], ["Mg", 0.924, 0.9435, 0.8549], ["O", 0.147, 0.6141, 0.9481], ["Mg", 0.8474, 0.1062, 0.4889], ["Mg", 0.8337, 0.3662, 0.5304], ["Mg", 0.7978, 0.5457, 0.3194], ["O", 0.4824, 0.0467, 0.7773], ["Mg", 0.4395, 0.6609, 0.7555], ["O", 0.0455, 0.8196, 0.8165], ["Mg", 0.12, 0.1143, 0.9535], ["Ge", 0.6169, 0.2157, 0.5219], ["O", 0.2886, 0.1226, 0.6103], ["Mg", 0.9874, 0.68, 0.9082], ["O", 0.3888, 0.6947, 0.103], ["Mg", 0.3032, 0.0803, 0.768], ["O", 0.4541, 0.9167, 0.5528], ["O", 0.4113, 0.0003, 0.2359], ["O", 0.3392, 0.3993, 0.0146], ["O", 0.3684, 0.2596, 0.3795], ["Mg", 0.3952, 0.87, 0.3581], ["Mg", 0.5468, 0.4427, 0.6413], ["O", 0.1804, 0.6802, 0.6321], ["Mg", 0.4193, 0.4568, 0.8743], ["O", 0.6147, 0.4449, 0.0494], ["O", 0.6358, 0.5815, 0.3834], ["O", 0.9207, 0.7591, 0.0535], ["O", 0.2741, 0.0381, 0.9309], ["O", 0.5654, 0.3904, 0.8059], ["Mg", 0.4817, 0.6127, 0.463], ["O", 0.5613, 0.2705, 0.2382], ["O", 0.0211, 0.0906, 0.4903], ["O", 0.9985, 0.8894, 0.2607], ["Ge", 0.2065, 0.2955, 0.7497], ["O", 0.9819, 0.0234, 0.9938], ["O", 0.0411, 0.3613, 0.0599], ["Mg", 0.324, 0.6157, 0.2476], ["Mg", 0.8463, 0.8857, 0.5998], ["Mg", 0.4789, 0.3605, 0.1208], ["O", 0.4358, 0.4525, 0.5065], ["O", 0.0046, 0.1518, 0.2105], ["Mg", 0.9713, 0.3975, 0.8104], ["Mg", 0.5286, 0.5898, 0.0819], ["O", 0.2126, 0.3477, 0.6093], ["Mg", 0.7576, 0.3092, 0.7548], ["Mg", 0.8689, 0.0963, 0.1143], ["O", 0.8574, 0.2483, 0.3954], ["Mg", 0.7245, 0.2606, 0.28], ["O", 0.9922, 0.5659, 0.7794], ["O", 0.1228, 0.1696, 0.7884]]}, "structure_after_r2scan": {"lattice_angstrom": [[11.342, -0.123, 0.005], [-0.123, 11.741, -0.181], [0.005, -0.181, 11.409]], "sites_fractional": [["Mg", 0.2968, 0.3933, 0.351], ["Mg", 0.4881, 0.7769, 0.9597], ["Mg", 0.6697, 0.5017, 0.8698], ["O", 0.7662, 0.9097, 0.8732], ["O", 0.2296, 0.8791, 0.428], ["O", 0.6488, 0.3497, 0.4852], ["Ge", 0.109, 0.8046, 0.6707], ["O", 0.7818, 0.6476, 0.8731], ["O", 0.1971, 0.602, 0.1459], ["O", 0.2249, 0.9027, 0.711], ["Mg", 0.1784, 0.4724, 0.0188], ["Mg", 0.6451, 0.7198, 0.2833], ["O", 0.0115, 0.8368, 0.5559], ["O", 0.9096, 0.0237, 0.6987], ["Mg", 0.2072, 0.6997, 0.4396], ["Mg", 0.9679, 0.708, 0.2244], ["Mg", 0.0576, 0.1214, 0.6461], ["O", 0.2072, 0.2094, 0.0864], ["Mg", 0.2153, 0.8705, 0.8836], ["O", 0.9156, 0.3008, 0.668], ["Mg", 0.0587, 0.5036, 0.3753], ["Mg", 0.9271, 0.694, 0.4718], ["O", 0.7539, 0.9743, 0.1611], ["Mg", 0.672, 0.285, 0.9897], ["O", 0.7166, 0.171, 0.6205], ["O", 0.1989, 0.8426, 0.0646], ["O", 0.3264, 0.749, 0.8952], ["O", 0.4791, 0.2254, 0.6082], ["Mg", 0.5415, 0.4133, 0.3634], ["O", 0.6542, 0.7209, 0.1047], ["O", 0.7996, 0.9657, 0.4544], ["Mg", 0.847, 0.592, 0.7185], ["O", 0.5032, 0.2142, 0.0142], ["Mg", 0.7636, 0.8539, 0.0351], ["O", 0.8662, 0.5375, 0.1638], ["Mg", 0.8269, 0.8993, 0.3014], ["O", 0.5241, 0.6043, 0.8953], ["O", 0.3732, 0.7042, 0.3741], ["O", 0.737, 0.4783, 0.6587], ["O", 0.8052, 0.7232, 0.6209], ["O", 0.5117, 0.9319, 0.0274], ["Mg", 0.0356, 0.892, 0.1004], ["Mg", 0.071, 0.9383, 0.4082], ["O", 0.4235, 0.4704, 0.249], ["Mg", 0.5116, 0.2204, 0.7777], ["Mg", 0.7463, 0.0549, 0.7531], ["Mg", 0.1683, 0.5705, 0.7777], ["Mg", 0.5752, 0.9452, 0.1887], ["O", 0.2177, 0.5216, 0.4337], ["Ge", 0.2527, 0.6987, 0.0345], ["Ge", 0.5203, 0.9258, 0.6949], ["Mg", 0.0134, 0.2121, 0.3715], ["O", 0.7877, 0.2446, 0.1151], ["O", 0.8146, 0.3866, 0.8993], ["Mg", 0.4534, 0.1552, 0.2995], ["Mg", 0.6259, 0.9551, 0.4687], ["O", 0.8898, 0.5184, 0.4533], ["O", 0.5928, 0.1107, 0.408], ["Ge", 0.0943, 0.2759, 0.1655], ["O", 0.3392, 0.2476, 0.8186], ["O", 0.5424, 0.6226, 0.6169], ["Mg", 0.556, 0.0665, 0.9442], ["Mg", 0.8686, 0.3916, 0.0712], ["O", 0.3322, 0.5251, 0.7403], ["O", 0.0543, 0.6685, 0.3622], ["O", 0.8159, 0.7263, 0.3282], ["Mg", 0.3192, 0.2251, 0.5388], ["Mg", 0.3407, 0.2494, 0.991], ["O", 0.5791, 0.8599, 0.3336], ["Mg", 0.7876, 0.6292, 0.051], ["Mg", 0.7053, 0.7757, 0.7763], ["O", 0.6695, 0.9336, 0.6498], ["O", 0.1117, 0.3473, 0.3043], ["O", 0.5297, 0.8083, 0.7844], ["Mg", 0.3422, 0.9645, 0.0836], ["Mg", 0.2872, 0.9605, 0.5611], ["O", 0.6737, 0.1685, 0.8551], ["Mg", 0.2856, 0.4804, 0.5808], ["O", 0.141, 0.4054, 0.8487], ["Mg", 0.6969, 0.606, 0.5456], ["Mg", 0.933, 0.9476, 0.8487], ["O", 0.1433, 0.6253, 0.94], ["Mg", 0.8532, 0.1181, 0.5155], ["Mg", 0.8327, 0.3765, 0.5319], ["Mg", 0.7959, 0.5514, 0.3162], ["O", 0.4719, 0.0425, 0.7824], ["Mg", 0.4385, 0.6608, 0.755], ["O", 0.0412, 0.8175, 0.8142], ["Mg", 0.1215, 0.113, 0.9674], ["Ge", 0.6053, 0.2114, 0.5237], ["O", 0.2405, 0.1048, 0.6194], ["Mg", 0.9819, 0.6798, 0.9047], ["O", 0.4025, 0.698, 0.1017], ["Mg", 0.2924, 0.0749, 0.7784], ["O", 0.4557, 0.925, 0.5555], ["O", 0.413, 0.9993, 0.2381], ["O", 0.3508, 0.4157, 0.0132], ["O", 0.331, 0.2364, 0.3747], ["Mg", 0.3954, 0.8683, 0.3546], ["Mg", 0.5531, 0.4409, 0.6267], ["O", 0.1761, 0.6781, 0.6296], ["Mg", 0.4253, 0.4565, 0.8654], ["O", 0.6268, 0.4511, 0.0443], ["O", 0.631, 0.5754, 0.3781], ["O", 0.919, 0.7593, 0.055], ["O", 0.265, 0.0262, 0.9395], ["O", 0.5667, 0.3793, 0.7899], ["Mg", 0.4699, 0.6088, 0.4624], ["O", 0.5658, 0.2826, 0.2542], ["O", 0.0246, 0.0911, 0.4792], ["O", 0.9933, 0.8874, 0.2618], ["Ge", 0.2019, 0.2955, 0.766], ["O", 0.9848, 0.016, 0.9983], ["O", 0.0402, 0.3728, 0.068], ["Mg", 0.3382, 0.6088, 0.2385], ["Mg", 0.8476, 0.8915, 0.5956], ["Mg", 0.4923, 0.3661, 0.1261], ["O", 0.4307, 0.4464, 0.4966], ["O", 0.0048, 0.1601, 0.2057], ["Mg", 0.9682, 0.3986, 0.8035], ["Mg", 0.5319, 0.5881, 0.0662], ["O", 0.2092, 0.3338, 0.6204], ["Mg", 0.7558, 0.3025, 0.7504], ["Mg", 0.8709, 0.0982, 0.1098], ["O", 0.8487, 0.2479, 0.4038], ["Mg", 0.726, 0.2376, 0.2795], ["O", 0.9949, 0.5619, 0.7737], ["O", 0.1153, 0.1734, 0.8066]]}, "run_times": ["r²SCAN and HSE06 on the channel's crystal in our DFT code (8 atoms): 279 s on 16 vCPUs (AMD EPYC).", "melt, quench and vibrations of the glass with PET-MAD, 6 runs (128 atoms): 1,660 to 3,538 s each on 4 vCPUs (AMD EPYC, Intel Xeon).", "r²SCAN relaxation of the glass in our DFT code, 6 runs (128 atoms): 88 to 801 s each on 16 vCPUs (AMD EPYC, Intel Xeon).", "levels of the glass in our DFT code, once with HSE06 and twice with dielectric-dependent PBE0, 6 runs (128 atoms): 299 to 597 s each on 16 vCPUs (AMD EPYC, Intel Xeon).", "melt and quench of the insulator on the channel with PET-MAD, 10 runs (276 atoms): 666 to 2,208 s each on 16 vCPUs (AMD EPYC, Intel Xeon).", "r²SCAN relaxation of the stack in our DFT code, 10 runs (276 atoms): 274 to 683 s each on 16 vCPUs (AMD EPYC, Intel Xeon)."]}